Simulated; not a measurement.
{"series": "added Cl, on bare tetragonal W₂N(001), of the β-Mo₂N type", "what_changes": "the coverage", "about": "These values are gathered from the members' own records, and the series may have further members that aren't given here. A pair of members is compared in the methods that have both. The methods disagree on it if two put it in opposite orders, each by more than any stated margin, and it's otherwise too close to tell if one is within that margin. Signs are counted likewise. A percentage is null where the mean size is within the margin. Agreement between methods doesn't show that they're right.", "quantities": [{"quantity": "the mean energy of 1/2 Cl₂(g) → Cl(surface), in eV", "methods_and_checks": ["r²SCAN+rVV10, on the lowest structures that a search on learned potentials and DFT's relaxations found. A mean or a change counts from the starting surface. RPBE and rev-vdW-DF2 are single points on the r²SCAN+rVV10 structures and lattice, and of those only rev-vdW-DF2 has dispersion. The cell keeps the untreated lattice, so a modified layer can be strained. Energies have no zero-point, thermal or spin–orbit terms, and none is a barrier. These values haven't been checked against measurements. "], "members": [{"member": "0.7 per nm², or 1/8 for each (1×1) cell of the unreconstructed face", "note": "The added atoms lie on the surface, and break none of its back bonds. Its own record lists a doubt.", "r²SCAN+rVV10": -3.14, "RPBE": -2.35, "rev-vdW-DF2": -2.78}, {"member": "2.7 per nm², or 1/2 for each (1×1) cell of the unreconstructed face", "note": "The added atoms lie on the surface, and break none of its back bonds. Its own record lists a doubt.", "r²SCAN+rVV10": -3.22, "RPBE": -2.43, "rev-vdW-DF2": -2.87}, {"member": "5.5 per nm², or 1 for each (1×1) cell of the unreconstructed face", "note": "The added atoms lie on the surface, and break none of its back bonds. Its own record lists a doubt.", "r²SCAN+rVV10": -3.19, "RPBE": -2.39, "rev-vdW-DF2": -2.87}, {"member": "8.2 per nm², or 3/2 for each (1×1) cell of the unreconstructed face", "note": "The added atoms lie on the surface, and break none of its back bonds. Its own record lists a doubt.", "r²SCAN+rVV10": -2.97, "RPBE": -2.19, "rev-vdW-DF2": -2.68}, {"member": "10.9 per nm², or 2 for each (1×1) cell of the unreconstructed face", "note": "The added atoms lie on the surface, and break none of its back bonds. Its own record lists a doubt.", "r²SCAN+rVV10": -2.6, "RPBE": -1.79, "rev-vdW-DF2": -2.35}, {"member": "16.4 per nm², or 3 for each (1×1) cell of the unreconstructed face", "note": "Back bonds broken in the cell: 20. Added atoms that lie beneath a neighbour: 3. Atoms other than H, N, O, S and halogens that lie over 1.2 Å from the starting places that they best match: 6 W (up to 5.4 Å; 6 lifted by over 1.5 Å, and at most 4.4). New bonds among the surface's own atoms: 3 W–W and 2 W–N. Its own record lists a doubt.", "r²SCAN+rVV10": -2.07, "RPBE": -1.41, "rev-vdW-DF2": -1.83}], "agreement": {"margin": 0.03, "all methods": {"on_each_member's_sign": {"agree": 6, "disagree": 0}, "on_each_pair's_order": {"agree": 14, "disagree": 0, "too_close_to_tell": 1}}, "RPBE against r²SCAN+rVV10": {"on_each_member's_sign": {"agree": 6, "disagree": 0}, "on_each_pair's_order": {"agree": 14, "disagree": 0, "too_close_to_tell": 1}, "mean_difference": 0.772, "mean_absolute_difference_as_percent_of_the_mean_size": 26.9, "mean_absolute_difference_in_changes_between_members_as_percent_of_their_mean_size": 10.5}, "rev-vdW-DF2 against r²SCAN+rVV10": {"on_each_member's_sign": {"agree": 6, "disagree": 0}, "on_each_pair's_order": {"agree": 14, "disagree": 0, "too_close_to_tell": 1}, "mean_difference": 0.302, "mean_absolute_difference_as_percent_of_the_mean_size": 10.5, "mean_absolute_difference_in_changes_between_members_as_percent_of_their_mean_size": 12.1}}}, {"quantity": "the change of the work function, in eV", "methods_and_checks": [{"for": ["0.7 per nm², or 1/8 for each (1×1) cell of the unreconstructed face", "2.7 per nm², or 1/2 for each (1×1) cell of the unreconstructed face", "5.5 per nm², or 1 for each (1×1) cell of the unreconstructed face", "8.2 per nm², or 3/2 for each (1×1) cell of the unreconstructed face", "10.9 per nm², or 2 for each (1×1) cell of the unreconstructed face"], "about": "r²SCAN+rVV10, on the lowest structures that a search on learned potentials and DFT's relaxations found. A mean or a change counts from the starting surface. RPBE and rev-vdW-DF2 are single points on the r²SCAN+rVV10 structures and lattice, and of those only rev-vdW-DF2 has dispersion. The cell keeps the untreated lattice, so a modified layer can be strained. Energies have no zero-point, thermal or spin–orbit terms, and none is a barrier. These values haven't been checked against measurements. "}, {"for": ["16.4 per nm², or 3 for each (1×1) cell of the unreconstructed face"], "about": "r²SCAN+rVV10, on the lowest structures that a search on learned potentials and DFT's relaxations found. A mean or a change counts from the starting surface. RPBE and rev-vdW-DF2 are single points on the r²SCAN+rVV10 structures and lattice, and of those only rev-vdW-DF2 has dispersion. The cell keeps the untreated lattice, so a modified layer can be strained. Energies have no zero-point, thermal or spin–orbit terms, and none is a barrier. These values haven't been checked against measurements. A rebuilt layer's shift of levels depends on the structure that its search ended in, which all the methods share. In 76 such layers a second search moved it by a mean 22% (0.24 eV) in r²SCAN+rVV10, and by up to 2 eV, with a change of sign. It moved 78 plain overlayers' shifts by a mean 4%, and seven of those by 0.05 to 0.5 eV."}], "members": [{"member": "0.7 per nm², or 1/8 for each (1×1) cell of the unreconstructed face", "note": "Its own record lists a doubt.", "r²SCAN+rVV10": 0.15, "RPBE": 0.15, "rev-vdW-DF2": 0.13}, {"member": "2.7 per nm², or 1/2 for each (1×1) cell of the unreconstructed face", "note": "Its own record lists a doubt.", "r²SCAN+rVV10": 0.56, "RPBE": 0.54, "rev-vdW-DF2": 0.46}, {"member": "5.5 per nm², or 1 for each (1×1) cell of the unreconstructed face", "note": "Its own record lists a doubt.", "r²SCAN+rVV10": 0.89, "RPBE": 0.86, "rev-vdW-DF2": 0.69}, {"member": "8.2 per nm², or 3/2 for each (1×1) cell of the unreconstructed face", "note": "Its own record lists a doubt.", "r²SCAN+rVV10": 1.81, "RPBE": 1.72, "rev-vdW-DF2": 1.54}, {"member": "10.9 per nm², or 2 for each (1×1) cell of the unreconstructed face", "note": "Its own record lists a doubt.", "r²SCAN+rVV10": 1.87, "RPBE": 1.75, "rev-vdW-DF2": 1.55}, {"member": "16.4 per nm², or 3 for each (1×1) cell of the unreconstructed face", "note": "Its own record lists a doubt.", "r²SCAN+rVV10": 1.87, "RPBE": 1.71, "rev-vdW-DF2": 1.46}], "agreement": {"margin": 0.03, "all methods": {"on_each_member's_sign": {"agree": 6, "disagree": 0}, "on_each_pair's_order": {"agree": 12, "disagree": 1, "too_close_to_tell": 2}}, "RPBE against r²SCAN+rVV10": {"on_each_member's_sign": {"agree": 6, "disagree": 0}, "on_each_pair's_order": {"agree": 12, "disagree": 0, "too_close_to_tell": 3}, "mean_difference": -0.07, "mean_absolute_difference_as_percent_of_the_mean_size": 5.9, "mean_absolute_difference_in_changes_between_members_as_percent_of_their_mean_size": 8.6}, "rev-vdW-DF2 against r²SCAN+rVV10": {"on_each_member's_sign": {"agree": 6, "disagree": 0}, "on_each_pair's_order": {"agree": 12, "disagree": 1, "too_close_to_tell": 2}, "mean_difference": -0.22, "mean_absolute_difference_as_percent_of_the_mean_size": 18.5, "mean_absolute_difference_in_changes_between_members_as_percent_of_their_mean_size": 19.9}}}, {"quantity": "the energy to take off W(g), in eV", "methods_and_checks": ["r²SCAN+rVV10. Each value is one local removal from the lowest structure that a search found, with ligands from within 5 Å. What stays behind was only relaxed, so a value is an upper bound, and can jump by several eV between members with the atom that was within reach and how well its hole heals. All the methods share those structures, so their agreement doesn't make such a jump a trend in etching. None has been checked against a measurement. RPBE and rev-vdW-DF2 are single points on the r²SCAN+rVV10 structures and lattice, and of those only rev-vdW-DF2 has dispersion. The cell keeps the untreated lattice, so a modified layer can be strained. Energies have no zero-point, thermal or spin–orbit terms, and none is a barrier."], "members": [{"member": "0.7 per nm², or 1/8 for each (1×1) cell of the unreconstructed face", "note": "Bonds cut: 3 W–N and 1 W–Cl. Its own record lists a doubt.", "r²SCAN+rVV10": 8.02, "RPBE": 7.32, "rev-vdW-DF2": 8.67}, {"member": "2.7 per nm², or 1/2 for each (1×1) cell of the unreconstructed face", "note": "Bonds cut: 3 W–N and 1 W–Cl. Its own record lists a doubt.", "r²SCAN+rVV10": 8.2, "RPBE": 7.31, "rev-vdW-DF2": 8.74}, {"member": "5.5 per nm², or 1 for each (1×1) cell of the unreconstructed face", "note": "Bonds cut: 3 W–N and 1 W–Cl. Its own record lists a doubt.", "r²SCAN+rVV10": 8.28, "RPBE": 7.34, "rev-vdW-DF2": 8.78}], "agreement": {"margin": 0.03, "all methods": {"on_each_member's_sign": {"agree": 3, "disagree": 0}, "on_each_pair's_order": {"agree": 0, "disagree": 0, "too_close_to_tell": 3}}, "RPBE against r²SCAN+rVV10": {"on_each_member's_sign": {"agree": 3, "disagree": 0}, "on_each_pair's_order": {"agree": 0, "disagree": 0, "too_close_to_tell": 3}, "mean_difference": -0.843, "mean_absolute_difference_as_percent_of_the_mean_size": 10.3, "mean_absolute_difference_in_changes_between_members_as_percent_of_their_mean_size": 92.3}, "rev-vdW-DF2 against r²SCAN+rVV10": {"on_each_member's_sign": {"agree": 3, "disagree": 0}, "on_each_pair's_order": {"agree": 3, "disagree": 0}, "mean_difference": 0.563, "mean_absolute_difference_as_percent_of_the_mean_size": 6.9, "mean_absolute_difference_in_changes_between_members_as_percent_of_their_mean_size": 57.7}}}, {"quantity": "the energy to take off WCl(g), in eV", "methods_and_checks": ["r²SCAN+rVV10. Each value is one local removal from the lowest structure that a search found, with ligands from within 5 Å. What stays behind was only relaxed, so a value is an upper bound, and can jump by several eV between members with the atom that was within reach and how well its hole heals. All the methods share those structures, so their agreement doesn't make such a jump a trend in etching. None has been checked against a measurement. RPBE and rev-vdW-DF2 are single points on the r²SCAN+rVV10 structures and lattice, and of those only rev-vdW-DF2 has dispersion. The cell keeps the untreated lattice, so a modified layer can be strained. Energies have no zero-point, thermal or spin–orbit terms, and none is a barrier."], "members": [{"member": "8.2 per nm², or 3/2 for each (1×1) cell of the unreconstructed face", "note": "Bonds cut: 3 W–N. It had 1 of its 1 ligand already. Its own record lists a doubt.", "r²SCAN+rVV10": 8.01, "RPBE": 6.46, "rev-vdW-DF2": 8.38}, {"member": "10.9 per nm², or 2 for each (1×1) cell of the unreconstructed face", "note": "Bonds cut: 3 W–N. It had 1 of its 1 ligand already. Its own record lists a doubt.", "r²SCAN+rVV10": 6.97, "RPBE": 5.11, "rev-vdW-DF2": 7.37}], "agreement": {"margin": 0.03, "all methods": {"on_each_member's_sign": {"agree": 2, "disagree": 0}, "on_each_pair's_order": {"agree": 1, "disagree": 0}}, "RPBE against r²SCAN+rVV10": {"on_each_member's_sign": {"agree": 2, "disagree": 0}, "on_each_pair's_order": {"agree": 1, "disagree": 0}, "mean_difference": -1.7, "mean_absolute_difference_as_percent_of_the_mean_size": 22.8, "mean_absolute_difference_in_changes_between_members_as_percent_of_their_mean_size": 29.8}, "rev-vdW-DF2 against r²SCAN+rVV10": {"on_each_member's_sign": {"agree": 2, "disagree": 0}, "on_each_pair's_order": {"agree": 1, "disagree": 0}, "mean_difference": 0.385, "mean_absolute_difference_as_percent_of_the_mean_size": 5.1, "mean_absolute_difference_in_changes_between_members_as_percent_of_their_mean_size": 2.9}}}, {"quantity": "the energy to take off WCl₅(g), in eV", "methods_and_checks": ["r²SCAN+rVV10. Each value is one local removal from the lowest structure that a search found, with ligands from within 5 Å. What stays behind was only relaxed, so a value is an upper bound, and can jump by several eV between members with the atom that was within reach and how well its hole heals. All the methods share those structures, so their agreement doesn't make such a jump a trend in etching. None has been checked against a measurement. RPBE and rev-vdW-DF2 are single points on the r²SCAN+rVV10 structures and lattice, and of those only rev-vdW-DF2 has dispersion. The cell keeps the untreated lattice, so a modified layer can be strained. Energies have no zero-point, thermal or spin–orbit terms, and none is a barrier."], "members": [{"member": "8.2 per nm², or 3/2 for each (1×1) cell of the unreconstructed face", "note": "Bonds cut: 3 W–N and 6 W–Cl. It had 1 of its 5 ligands, and took 4 from other atoms. Its own record lists a doubt.", "r²SCAN+rVV10": 7.99, "RPBE": 4.44, "rev-vdW-DF2": 7.49}, {"member": "10.9 per nm², or 2 for each (1×1) cell of the unreconstructed face", "note": "Bonds cut: 2 W–W, 2 W–N and 4 W–Cl. It had 1 of its 5 ligands, and took 4 from other atoms. With the rest in its lowest known form it would be 2.97 eV in r²SCAN+rVV10, by a run with a doubt. Its own record lists a doubt.", "r²SCAN+rVV10": 4.13, "RPBE": 0.18, "rev-vdW-DF2": 4.07}, {"member": "16.4 per nm², or 3 for each (1×1) cell of the unreconstructed face", "note": "Bonds cut: 5 W–Cl and 1 W–N. It had 5 of its 5 ligands, but by the net change it left 2 of those behind, and took 2 from other atoms. Its own record lists a doubt.", "RPBE": 0.86, "rev-vdW-DF2": 3.57}]}]}